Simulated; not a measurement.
{"formula": "V3Au2", "space_group": "I4/mmm", "property": "dilute substitutional solute", "of": {"solute": "As"}, "method": {"name": "r²SCAN supercell, relaxed in a fixed cell and corrected for its strain", "program": "dft", "known_error": "In pure non-magnetic metals, plain r²SCAN missed 22 measured heats of solution by 0.13 eV on average and up to 0.5, 32 changes of volume by 0.6 Å³ and up to 3.8, with transition metals' the worst, and 18 bindings with a vacancy by 0.07 eV and up to 0.2, and all three heats at saturation were 0.3 to 0.7 eV too high; no compound was checked; no magnet was checked in this functional."}, "notes": ["One atom of As took the place of one of V or Au in an antiferromagnetic supercell of 60 atoms that repeats every 9.8 Å, and the atoms were relaxed in the fixed cell. Each of three unlike sites was calculated.", "An element's sites are numbered in the order in which the structure lists them.", "The values leave out spin–orbit coupling.", "The remaining notes are on the crystal's structure and ground state.", "r²SCAN can give a metal moments that are too large, or that the real one lacks, and can choose the wrong order."], "structure": {"cell": {"a": 3.114, "c": 15.664}, "sites": [["V", "2a", 0, 0, 0], ["V", "4e", 0, 0, 0.4126], ["Au", "4e", 0, 0, 0.1897]], "relaxed_in": "r²SCAN", "starting_structure": "a calculated one from the Open Quantum Materials Database"}, "values": {"replaces": "V", "site": ["V", "2a", 0, 0, 0], "heat_of_solution_from_its_element_eV": -0.48, "chemical_potential_of_the_replaced_atom_for_that_heat_from_its_element_eV": -0.09, "heat_of_solution_at_saturation_eV": 1.34, "change_of_volume_Å3_per_solute_atom": 4.3}, "ground_state": {"method": "r²SCAN", "program": "dft", "energy_above_hull_meV_per_atom": 16, "magnetic_order": "antiferromagnetic"}, "notes_on_the_results": {"notes": ["Its heat of solution on V1 is −0.48 eV, counted from black As (space group Cmce, not its usual form), so dissolving it gives off heat. That is for the growth of the host that favours the solute most, with a chemical potential, counted from the element at 0 K, of −0.09 eV for V, in equilibrium with solid VAu₂ from the Materials Project and solid V₃Au from the Materials Project. The heat would be −0.29 eV on Au and 0.48 eV on V2, in the growth that favours each. At saturation the heat on V1 is 1.34 eV, with chemical potentials, counted from the elements at 0 K, of −1.83 eV for As and −0.09 eV for V, in equilibrium with solid VAu₂ from the Materials Project, solid V₃Au from the Materials Project and solid V₃As from the Materials Project. The higher the heat at saturation, the less dissolves.", "With the As on V1, relaxing moves the nearest atoms: 8 V by 0.04 Å outwards; 2 Au by 0.14 Å outwards. The As stays on the site, and as nearest neighbours has 12 V at 2.63 to 3.12 Å and 2 Au at 3.11 Å. By the cell's stress and the host's bulk modulus, each atom of As would swell the crystal by 4.3 Å³, or 28% of a mean atom's volume. The As has next to no moment.", "On Au the As would change the volume by +0.8 Å³, and has 5 V at 2.54 to 2.67 Å and 8 Au at 3.10 to 3.18 Å. On V2 it would change the volume by +2.4 Å³, and has 5 V at 2.53 to 2.60 Å and 4 Au at 2.86 Å.", "No site between the atoms was calculated. Each cell was relaxed again after the As had been pushed 0.3 Å off its place, so that no symmetry could hold it. That gained no more than 0.02 eV. A lower form may still have been missed. Zero-point motion and the entropy of vibrations are left out."]}, "run_times": {"this_property": ["Choice of a supercell: 6 s on 16 vCPUs (Intel Xeon).", "r²SCAN single point, 6 runs (spin-polarised): from 2.6 min (10 atoms, 1,050 k-points) to 19 min (60 atoms, 175 k-points) on 16 vCPUs (Intel Xeon), summing to 55 min.", "r²SCAN relaxation in a fixed cell, 9 runs (60 atoms, 24 k-points, spin-polarised): from 2.8 min (4 steps) to 9.3 min (6 steps) on 16 vCPUs (Intel Xeon), summing to 46 min.", "Together these used 27 vCPU-hours.", "Its runs, timed or not, include those on the perfect crystal, but not any shared ones behind its elements' energies and its competing phases."]}}